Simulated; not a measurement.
{"formula": "Ga7AlAs8", "space_group": "F-43m", "property": "a dopant's or impurity's charge states, levels and formation energy", "of": {"defect": "Ru on Al's site"}, "series": ["Guests on Al's site in Ga7AlAs8 (F-43m)", "Ru on Al's site in different crystals"], "results": {"r²SCAN": {"method": {"name": "r²SCAN supercell at one k-point, searched from several starting structures in PBEsol, corrected for its size, and set against HSE06's band edges, with the energies of the states that are stable or nearly so from a larger supercell of 128 atoms at four k-points", "program": "VASP 6.6.1 for the supercells and the alignment of the band edges, and our DFT code for the host's permittivities, gap in HSE06 and competing phases, with our own scripts for the search, the relaxations and the size correction", "known_error": "As it's run here, against 33 measured levels of 4d and 5d metals on a site (21 in Si or Ge), this method was 0.18 eV off on average, or 14% of the gap (35% at worst), and mostly too high, where guessing mid-gap is 26% off. Any that it didn't find in the gap (5) count as at its edge. That passed our mark. The tests of the method as it's run here weren't blind: the calculation, and our rules for which values count, were refined after results on those cases had been seen, though nothing was fitted to them. Formation energies were checked only for 8 interstitial 3d metals in Si, and were 0.43 eV (16%) from measured ones on average, and mostly too low.", "formation_energies": "They are VASP's, all shifted by under 0.01 eV, which is our DFT code's difference from it on single points at a charge of 0, each with its own elements. That is because VASP's PAW files here are lighter."}, "values": {"host_band_gap_in_HSE06_eV": 1.48, "stable_charges": [1, 0, -1], "transition_levels": [{"charges": "+1/0", "above_valence_band_eV": 0.73, "below_conduction_band_eV": 0.76}, {"charges": "0/-1", "above_valence_band_eV": 1.3, "below_conduction_band_eV": 0.18}], "formation_energy_with_fermi_level_at_valence_band_top_eV": {"+1": 1.61, "0": 2.33, "-1": 3.64, "-2": 5.25, "-3": 7.26}, "formation_energy_with_fermi_level_in_mid_gap_eV": 2.33, "growth_for_these_energies": {"favours_the_defect": "most", "chemical_potentials_from_elements_at_0_K_eV": {"Ru": -0.6, "Al": -0.88}, "in_equilibrium_with": ["solid RuAs₂ from the Materials Project", "solid AlAs from the Materials Project", "solid Ru₂Al₃ from the Materials Project"]}, "unpaired_electrons": {"+1": 0, "0": 1, "-1": null}, "capture_of_a_carrier": {"check_of_the_relaxation_energy": {"method": "r²SCAN in VASP, on its own structures, corrected for each cell's size", "in_the_first_supercell_at_one_k_point_eV": 0.15, "in_128_atoms_with_four_k_points_eV": 0.07, "note": "With those four the defect's level is a partly filled band, which can hide a real Jahn–Teller distortion, so that cell's value may itself be too low."}, "doubt": "In r²SCAN a larger supercell with four k-points makes the relaxation energy 53% lower. With those four the defect's level is a partly filled band, which can hide a real Jahn–Teller distortion, so that cell's value may itself be too low. Neither cell's value is known to be right. This capture's own is the first cell's, so it and the distance, Huang–Rhys factor, barrier and emission that go with it can't be trusted. The zero-phonon line doesn't depend on it.", "charge_before": 1, "captures": "electron", "zero_phonon_line_eV": 0.76, "relaxation_energy_eV": 0.15, "mean_phonon_energy_meV": 23, "huang_rhys_factor": null, "classical_barrier_to_nonradiative_capture_eV": null, "emission_peak_if_radiative_eV": null, "emission_width_at_300_K_eV": null}}, "bader_charges": {"method": "Bader's partition of r²SCAN's density in our DFT code, on VASP's structures and spins, in units of e. They are usually much smaller than formal charges.", "by_the_cell's_charge": {"+1": {"atom_that_it_replaces": 2.1, "nearest_neighbours": [{"element": "As", "count": 4, "mean_charge": -0.53, "in_the_perfect_crystal": -1.11}]}, "0": {"guest": 0.11, "atom_that_it_replaces": 2.1, "nearest_neighbours": [{"element": "As", "count": 4, "mean_charge": -0.57, "in_the_perfect_crystal": -1.11}]}, "−1": {"guest": 0.02, "atom_that_it_replaces": 2.1, "nearest_neighbours": [{"element": "As", "count": 4, "mean_charge": -0.57, "in_the_perfect_crystal": -1.11}]}}}, "second_code": {"method": "Our DFT code repeated the stable states in r²SCAN as single points on VASP's structures and spins, with its own PAW files and its own energies of the elements. It then searched each for a lower electronic state, with the spin free and the atoms held. The structures, the band edges, any change in a larger supercell and any hydrogen-like estimate are taken from the first calculation, so those aren't checked.", "levels_above_valence_band": {"(+1/0)": {"VASP_eV": 0.73, "dft_eV": 0.72, "difference_as_percent_of_the_gap": -0.5}, "(0/−1)": {"VASP_eV": 1.3, "dft_eV": 1.31, "difference_as_percent_of_the_gap": 0.6}}, "formation_energy_from_the_elements_in_mid_gap": {"VASP_eV": 2.61, "dft_eV": 2.61, "difference_as_percent": 0.0}, "search_by_charge": {"+1": "It found no state more than 0.05 eV lower.", "0": "It found no state more than 0.05 eV lower.", "−1": "It found no state more than 0.05 eV lower."}}, "g0w0": {"method": "Our DFT code ran G₀W₀ from r²SCAN, without spin–orbit coupling, on the host's own cell, with a k-mesh of 2×2×2, and on the defect's closed shells, with the supercell's 64 sites and one k-point. A closed shell's quasiparticle gives the level with the atoms held, and our own code corrects that for the cell's size, taking its charge as a point. VASP's energy of the relaxation that follows is added where an electron leaves, and subtracted where one arrives. A level that takes several electrons at once is the mean of its steps. These levels weren't converged in the cell's size or checked against measurements, and a d or f level can depend strongly on the functional from which G₀W₀ starts.", "host's_gap_eV": 1.55, "levels": {"(+1/0)": {"r²SCAN's_level_as_percent_of_HSE06's_gap": 49, "G₀W₀'s_level_above_its_valence_band_eV": 0.85, "as_percent_of_its_gap": 55, "steps": [{"from_charge": 1, "to_charge": 0, "G₀W₀'s_level_with_the_atoms_held_eV": 0.83, "r²SCAN's_relaxation_energy_eV": 0.15, "change_in_a_larger_supercell_eV": 0.17}]}, "(0/−1)": {"r²SCAN's_level_as_percent_of_HSE06's_gap": 88, "G₀W₀'s_level_above_its_valence_band_eV": 1.39, "as_percent_of_its_gap": 90, "steps": [{"from_charge": -1, "to_charge": 0, "G₀W₀'s_level_with_the_atoms_held_eV": 1.09, "change_in_a_larger_supercell_eV": 0.17}]}}}}, "HSE06": {"method": {"name": "HSE06 supercell at one k-point, with the atoms relaxed from where r²SCAN left them after a search in PBEsol, and also from where the other hybrid did, and corrected for its size, with r²SCAN's changes of energy in a larger supercell of 128 atoms at four k-points", "program": "Our DFT code, after the semilocal runs in VASP 6.6.1, with our own scripts for the search, the relaxations and the size correction", "known_error": "As it's run here, against 33 measured levels of 4d and 5d metals on a site (21 in Si or Ge), this method was 0.12 eV off on average, or 10% of the gap (32% at worst), and mostly too high, where guessing mid-gap is 26% off. Any that it didn't find in the gap (6) count as at its edge. That passed our mark. The tests of the method as it's run here weren't blind: the calculation, and our rules for which values count, were refined after results on those cases had been seen, though nothing was fitted to them."}, "values": {"host_band_gap_eV": 1.48, "stable_charges": [1, 0, -1], "transition_levels": [{"charges": "+1/0", "above_valence_band_eV": 0.67, "below_conduction_band_eV": 0.81}, {"charges": "0/-1", "above_valence_band_eV": 1.32, "below_conduction_band_eV": 0.16}], "capture_of_a_carrier": {"check_of_the_relaxation_energy": {"method": "r²SCAN in VASP, on its own structures, corrected for each cell's size", "in_the_first_supercell_at_one_k_point_eV": 0.15, "in_128_atoms_with_four_k_points_eV": 0.07, "note": "With those four the defect's level is a partly filled band, which can hide a real Jahn–Teller distortion, so that cell's value may itself be too low."}, "doubt": "In r²SCAN a larger supercell with four k-points makes the relaxation energy 53% lower. With those four the defect's level is a partly filled band, which can hide a real Jahn–Teller distortion, so that cell's value may itself be too low. Neither cell's value is known to be right. This capture's own is the first cell's, so it and the distance, Huang–Rhys factor, barrier and emission that go with it can't be trusted. The zero-phonon line doesn't depend on it.", "charge_before": 1, "captures": "electron", "zero_phonon_line_eV": 0.81, "relaxation_energy_eV": 0.16, "mean_phonon_energy_meV": 23, "huang_rhys_factor": null, "classical_barrier_to_nonradiative_capture_eV": null, "emission_peak_if_radiative_eV": null, "emission_width_at_300_K_eV": null}}}, "DD-RSH-CAM": {"method": {"name": "DD-RSH-CAM supercell at one k-point, with the atoms relaxed from where r²SCAN left them after a search in PBEsol, and corrected for its size, with r²SCAN's changes of energy in a larger supercell of 128 atoms at four k-points", "program": "Our DFT code, after the semilocal runs in VASP 6.6.1, with our own scripts for the search, the relaxations and the size correction", "known_error": "As it's run here, against 31 measured levels of 4d and 5d metals on a site (21 in Si or Ge), this method was 0.17 eV off on average, or 13% of the gap (32% at worst), and mostly too high, where guessing mid-gap is 25% off. Any that it didn't find in the gap (6) count as at its edge. That passed our mark. It gave no value for 2 more. The tests of the method as it's run here weren't blind: the calculation, and our rules for which values count, were refined after results on those cases had been seen, though nothing was fitted to them."}, "values": {"host_band_gap_eV": 1.71, "stable_charges": [1, 0, -1, -2], "transition_levels": [{"charges": "+1/0", "above_valence_band_eV": 0.67, "below_conduction_band_eV": 1.04}, {"charges": "0/-1", "above_valence_band_eV": 1.34, "below_conduction_band_eV": 0.37}, {"charges": "-1/-2", "above_valence_band_eV": 1.4, "below_conduction_band_eV": 0.31}], "capture_of_a_carrier": {"check_of_the_relaxation_energy": {"method": "r²SCAN in VASP, on its own structures, corrected for each cell's size", "in_the_first_supercell_at_one_k_point_eV": 0.15, "in_128_atoms_with_four_k_points_eV": 0.07, "note": "With those four the defect's level is a partly filled band, which can hide a real Jahn–Teller distortion, so that cell's value may itself be too low."}, "doubt": "In r²SCAN a larger supercell with four k-points makes the relaxation energy 53% lower. With those four the defect's level is a partly filled band, which can hide a real Jahn–Teller distortion, so that cell's value may itself be too low. Neither cell's value is known to be right. This capture's own is the first cell's, so it and the distance, Huang–Rhys factor, barrier and emission that go with it can't be trusted. The zero-phonon line doesn't depend on it.", "charge_before": 1, "captures": "electron", "zero_phonon_line_eV": 1.04, "relaxation_energy_eV": 0.18, "mean_phonon_energy_meV": 23, "huang_rhys_factor": null, "classical_barrier_to_nonradiative_capture_eV": null, "emission_peak_if_radiative_eV": null, "emission_width_at_300_K_eV": null}}}}, "formation_energy_from_the_elements_in_mid_gap": {"about": "The guest comes from its element at 0 K, and any atom that it replaces returns to its own, so no compound limits their chemical potentials. The Fermi level is in the middle of HSE06's gap, and each method has its own lowest charge there. The elements have r²SCAN's structures and magnetic orders in each method, but for weak moments and moves worth under 0.05 eV, and any change that r²SCAN found in a larger supercell is added in each. Unless it's noted otherwise, the r²SCAN and rev-vdW-DF2 values are VASP's, shifted by our DFT code's difference from it on single points in r²SCAN. The HSE06 value comes from the same code and supercells as its levels, with no dispersion forces. The rev-vdW-DF2 value comes from single points in VASP on r²SCAN's structures and spins, at each charge within 0.5 eV of the lowest in r²SCAN. HSE06's and rev-vdW-DF2's formation energies haven't been checked against measurements. The charge in mid-gap is 0 in r²SCAN, 0 in HSE06, +1 in rev-vdW-DF2. HSE06's value rests on elemental Ru, and a hybrid is poorly suited to a metal with partly filled d bands.", "r²SCAN": {"program": "VASP, shifted towards our DFT code", "charge": 0, "energy_eV": 2.61}, "HSE06": {"program": "our DFT code", "charge": 0, "energy_eV": 2.45, "by_charge_with_fermi_level_at_valence_band_top_eV": {"+1": 1.78, "0": 2.45, "−1": 3.77}}, "rev-vdW-DF2": {"program": "VASP, shifted towards our DFT code", "charge": 1, "energy_eV": 2.59}, "agreement": {"on_the_sign": "they agree", "spread_eV": 0.16, "spread_as_percent_of_the_mean_size": 6}}, "explaining_quantities": {"about": "These are for the first supercell, and the charges that came out stable, except those whose energy is only an estimate. Each functional relaxes from the last one's structure, and stops once it's predicted to gain under 8 meV more (16 in r²SCAN, after its first step), so distances may be a few hundredths of an Å off its own minimum, or still the last one's. One k-point can split bonds that should be equal, by as much as 6% for a soft centre in a narrow gap, and so a splitting of that size doesn't show a real distortion. A guest's move off its site may be false too. Orbitals are Kohn–Sham ones at the supercell's one k-point, which misses the band edges, and count from that functional's own valence-band top with no correction for the cell's charge, so they aren't transition levels. The nearest atoms needn't all be bonded.", "host_band_edges_on_r²SCAN's_structure_with_the_mean_potentials_aligned": {"r²SCAN": {"valence_band_top_eV": 0.0, "conduction_band_bottom_eV": 1.06}, "HSE06": {"valence_band_top_eV": -0.17, "conduction_band_bottom_eV": 1.31}}, "host_static_permittivity_in_r²SCAN_principal_values": [13.1, 13.1, 13.1], "r²SCAN": {"moments_and_shares": "within VASP's atomic spheres", "nearest_atoms_of_the_replaced_atom_Å": {"As": [2.45, 2.45, 2.45, 2.45]}, "by_charge": {"+1": {"guest_off_its_site_Å": 0.04, "largest_move_of_a_host_atom_Å": 0.11, "the_cell's_moment_μB": 0, "highest_filled_orbital": {"eV": -0.27, "percent_on_the_guest": 12}, "lowest_empty_orbital": {"eV": 0.63, "percent_on_the_guest": 53}}, "0": {"nearest_atoms_Å": {"As": [2.41]}, "guest_off_its_site_Å": 0.03, "largest_move_of_a_host_atom_Å": 0.1, "the_cell's_moment_μB": 1, "moment_on_the_guest_μB": 0.55, "highest_filled_orbital": {"eV": 0.36, "percent_on_the_guest": 50}, "lowest_empty_orbital": {"eV": 1.05, "percent_on_the_guest": 52}}, "-1": {"is_settled": false, "nearest_atoms_Å": {"As": [2.42]}, "guest_off_its_site_Å": 0.15, "largest_move_of_a_host_atom_Å": 0.18, "the_cell's_moment_μB": 0, "highest_filled_orbital": {"eV": 0.74, "percent_on_the_guest": 53}, "lowest_empty_orbital": {"eV": 1.42, "percent_on_the_guest": 53}}}}, "HSE06": {"moments_and_shares": "Hirshfeld's and Voronoi's, in our DFT code", "nearest_atoms_of_the_replaced_atom_Å": {"As": [2.45, 2.45, 2.45, 2.45]}, "by_charge": {"+1": {"nearest_atoms_Å": {"As": [2.37, 2.37, 2.37, 2.37]}, "guest_off_its_site_Å": 0.04, "the_cell's_moment_μB": 0, "highest_filled_orbital": {"eV": -0.33, "percent_on_the_guest": 4}, "lowest_empty_orbital": {"eV": 1.03, "percent_on_the_guest": 36}}, "0": {"nearest_atoms_Å": {"As": [2.37, 2.37, 2.37, 2.42]}, "guest_off_its_site_Å": 0.04, "largest_move_of_a_host_atom_Å": 0.12, "the_cell's_moment_μB": 1, "moment_on_the_guest_μB": 0.61, "highest_filled_orbital": {"eV": 0.2, "percent_on_the_guest": 31}, "lowest_empty_orbital": {"eV": 1.49, "percent_on_the_guest": 36}}, "-1": {"nearest_atoms_Å": {"As": [2.41]}, "guest_off_its_site_Å": 0.21, "largest_move_of_a_host_atom_Å": 0.22, "the_cell's_moment_μB": 0, "highest_filled_orbital": {"eV": 0.58, "percent_on_the_guest": 35}, "lowest_empty_orbital": {"eV": 1.89, "percent_on_the_guest": 37}}}}, "DD-RSH-CAM": {"moments_and_shares": "Hirshfeld's and Voronoi's, in our DFT code", "nearest_atoms_of_the_replaced_atom_Å": {"As": [2.44, 2.44, 2.44, 2.44]}, "by_charge": {"+1": {"guest_off_its_site_Å": 0.05, "largest_move_of_a_host_atom_Å": 0.14, "the_cell's_moment_μB": 0, "highest_filled_orbital": {"eV": -0.33, "percent_on_the_guest": 3}, "lowest_empty_orbital": {"eV": 1.14, "percent_on_the_guest": 35}}, "0": {"nearest_atoms_Å": {"As": [2.37, 2.37, 2.37, 2.42]}, "guest_off_its_site_Å": 0.03, "largest_move_of_a_host_atom_Å": 0.11, "the_cell's_moment_μB": 1, "moment_on_the_guest_μB": 0.72, "highest_filled_orbital": {"eV": 0.12, "percent_on_the_guest": 27}, "lowest_empty_orbital": {"eV": 1.56, "percent_on_the_guest": 34}}, "-1": {"nearest_atoms_Å": {"As": [2.41, 2.41, 2.43]}, "guest_off_its_site_Å": 0.06, "largest_move_of_a_host_atom_Å": 0.12, "the_cell's_moment_μB": 2, "moment_on_the_guest_μB": 1.39, "highest_filled_orbital": {"eV": 0.64, "percent_on_the_guest": 25}, "lowest_empty_orbital": {"eV": 1.69, "percent_on_the_guest": 34}}, "-2": {"nearest_atoms_Å": {"As": [2.43, 2.43, 2.43, 2.43]}, "guest_off_its_site_Å": 0.01, "largest_move_of_a_host_atom_Å": 0.05, "the_cell's_moment_μB": 3, "moment_on_the_guest_μB": 2.04, "highest_filled_orbital": {"eV": 0.83, "percent_on_the_guest": 27}, "lowest_empty_orbital": {"eV": 2.13, "percent_on_the_guest": 4}}}}}, "structure": {"host": {"relaxed_in": "r²SCAN", "relaxed_by": "our DFT code", "cell": {"a": 11.34}, "sites": [["Ga", "4a", 0, 0, 0], ["Ga", "24g", 0.0002, 0.25, 0.25], ["Al", "4b", 0.5, 0.5, 0.5], ["As", "16e", 0.3751, 0.3751, 0.3751], ["As", "16e", 0.875, 0.875, 0.875]], "starting_structure": "an ordered model of a disordered alloy, made by putting other elements into a structure from the Materials Project or the Crystallography Open Database and relaxing it with the learned potential PET-OMat"}, "defect_in_r²SCAN": {"supercell_vectors_Å": [[0.0, 11.34, 0.0], [-11.34, 0.0, 0.0], [0.0, 0.0, 11.34]], "the_16_nearest_atoms_from_the_guest_by_charge_Å": {"+1": [["As", 1.38, 1.37, -1.37], ["As", -1.35, -1.36, -1.42], ["As", -1.35, 1.42, 1.36], ["As", 1.42, -1.35, 1.35], ["Ga", -2.81, -2.81, -0.01], ["Ga", 0.01, -2.81, 2.81], ["Ga", -2.81, 0.01, 2.81], ["Ga", -2.81, 0.06, -2.87], ["Ga", 0.06, -2.81, -2.87], ["Ga", -2.81, 2.87, -0.06], ["Ga", 2.87, -2.81, -0.06], ["Ga", 2.87, 0.06, 2.81], ["Ga", 0.06, 2.87, 2.81], ["Ga", 0.01, 2.86, -2.85], ["Ga", 2.86, 0.01, -2.85], ["Ga", 2.86, 2.86, 0.0]], "0": [["As", -1.4, -1.4, -1.31], ["As", -1.4, 1.31, 1.4], ["As", 1.31, -1.4, 1.4], ["As", 1.39, 1.39, -1.39], ["Ga", -2.83, 0.0, -2.8], ["Ga", -2.83, 2.8, 0.01], ["Ga", -0.01, -2.83, -2.8], ["Ga", 2.8, -2.83, 0.01], ["Ga", 2.8, 0.0, 2.83], ["Ga", -0.01, 2.8, 2.83], ["Ga", 0.0, 2.83, -2.82], ["Ga", 2.83, 0.0, -2.82], ["Ga", 2.82, 2.83, 0.0], ["Ga", -2.86, -2.86, 0.03], ["Ga", -0.03, -2.86, 2.86], ["Ga", -2.86, -0.03, 2.86]], "-1, not settled": [["As", -1.45, 1.16, 1.45], ["As", 1.16, -1.45, 1.45], ["As", -1.44, -1.45, -1.18], ["As", 1.39, 1.39, -1.41], ["Ga", 2.77, 2.76, 0.05], ["Ga", -0.06, 2.77, -2.78], ["Ga", 2.77, -0.07, -2.78], ["Ga", 2.69, -0.09, 2.87], ["Ga", -0.09, 2.69, 2.87], ["Ga", -2.87, 2.69, 0.09], ["Ga", 2.69, -2.88, 0.09], ["Ga", -2.87, -0.09, -2.7], ["Ga", -0.09, -2.88, -2.7], ["Ga", -2.92, -2.92, 0.08], ["Ga", -0.09, -2.93, 2.92], ["Ga", -2.93, -0.09, 2.92]]}}}, "notes": {"on all the methods": ["Charges from +1 to −3 were calculated, in a supercell of 64 atoms whose images lie 11.3 Å apart. There, at one mean-value k-point, away from Γ, VASP relaxed 37 defect structures with PBEsol, and then, with r²SCAN, the best at each charge that the defect held. A relaxation stops, often at its first step in the second functional, once it is predicted to gain under 4 meV more in the first or 8 meV in the second (16 after its first step), and that gain is counted. One that runs out of steps may have up to 50 meV left. The size correction (after Kumagai and Oba) uses a static permittivity of 13.1. Of the structures in PBEsol, 16 began from random distortions, at charges of +1, 0, −1 and −2. Where PBEsol left other forms near the best there, the lowest few were relaxed in r²SCAN too. That stage found no clearly lower state that is counted.", "Only the nearest neighbours are listed, so longer bonds may be left out.", "Every value leaves out spin–orbit coupling, which in r²SCAN narrows the host's gap by 0.10 eV (10%).", "The host was relaxed with its symmetry kept. On a coarser k-mesh that both codes took, VASP's gap with the supercell's PAW files differs from our DFT code's in HSE06 by −0.015 eV (−1.0%), and in DD-RSH-CAM by −0.066 eV (−3.8%). The conduction-band bottom is set by our DFT code's gap, so depths below it from VASP's cells would change by as much against VASP's own.", "DD-RSH-CAM's share of exact exchange comes from the electronic permittivity in r²SCAN, and wasn't made self-consistent. Fitted to the screening in the random-phase approximation on r²SCAN's bands, its inverse range is 1.20 Å⁻¹.", "The search can still miss a lower structure. In 91 settled defects of a random sample, twelve further random starting structures at each charge that they held lowered the least energy at some Fermi level by over 0.1 eV in 11, in r²SCAN's first supercell. The median of those falls was 0.4 eV (17% of the gap), and the largest 1.9 eV. Counting unstable charges too, 27 of 424 states fell by over 0.1 eV. This record's values include no such further random structures.", "To scale any error here, 0.1 eV is 6.7% of this crystal's gap in HSE06. The tests and other runs of ours that the methods' notes cite mostly used earlier builds of the programs."], "on r²SCAN": ["Aligned by the mean electrostatic potential, HSE06's valence-band top lies 0.17 eV below r²SCAN's, and its conduction-band bottom 0.25 eV above r²SCAN's, whose gap is 1.06 eV with the supercell's settings. Unless it is said below, a deep level stays put while those edges move, so its depth changes by that edge's shift.", "With r²SCAN, VASP also relaxed the states that are stable or nearly so in a larger supercell, of 128 atoms whose images lie 16.0 Å apart, and corrected them likewise. That changed their energies by +0.03 eV at +1, +0.20 eV at 0, +0.37 eV at −1 and +0.24 eV at −2. In that cell they and the perfect crystal were last relaxed with four k-points in place of one, which by itself changed their energies by up to 0.29 eV. The results include those changes, while the structures and the relaxation that follows a capture are the first cell's. Any other charge takes the change of the nearest one that was repeated. Counting from the valence-band top, the first cell alone gave (+1/0) at 0.56 eV; (0/−1) at 1.13 eV. A still larger cell might move (+1/0), (0/−1) and the formation energy by up to as much again, either way.", "These energies put the crystal 2 meV per atom above its competing phases of other formulas, which is within the functional's error, so it is taken as level with them, which narrows the chemical potentials' range or fixes them.", "At a charge of +1 the defect can capture an electron from the conduction-band bottom, which frees 0.76 eV. The atoms then move, by 2.0 amu^½ Å in mass-weighted distance, and give 0.15 eV to phonons. By the forces that set off that motion, the phonons' mean energy is 23 meV. Any error in HSE06's gap passes into these energies. This isn't the light of a transition within Ru's own d or f shells, which wasn't calculated. In our tests of an earlier version of this method in GaN, emission peaks were 0.15 to 0.9 eV too low, or 4 to 26% of its gap. In r²SCAN a larger supercell with four k-points makes the relaxation energy 53% lower. With those four the defect's level is a partly filled band, which can hide a real Jahn–Teller distortion, so that cell's value may itself be too low. Neither cell's value is known to be right. This capture's own is the first cell's, so it and the distance, Huang–Rhys factor, barrier and emission that go with it can't be trusted. The zero-phonon line doesn't depend on it.", "Where Ru has a partly filled d or f shell, its levels are less sure, since r²SCAN misplaces such a shell. The spin isn't settled, since in the first supercell, with two unpaired electrons the charge of −1 lies only about 0.14 eV higher than with none.", "At a charge of −2 and −3, where it isn't stable, the last carriers may be the band's own, which only so small a cell holds near the defect. The level (0/−1) lies inside r²SCAN's own conduction band, and would leave the gap if it moved with that edge to HSE06's.", "The chemical potentials rest on energies at 0 K in r²SCAN, by our DFT code, of the elements, the host and any competing phases, each relaxed within its symmetry and searched for lower magnetic states in small cells. Those phases were picked from lists of known and predicted crystals by earlier calculations and learned potentials' estimates, so one may have been missed. Unmeasured cells that seem to be only the host with a little of the guest weren't counted."], "on HSE06": ["Our DFT code then relaxed the perfect cell and eight of the defect's structures in HSE06, on the same lattice. The perfect cell's atoms hardly moved. The valence-band top and the gap of 1.48 eV are HSE06's by our DFT code for the crystal's own cell, whose atoms were relaxed likewise, but on a k-mesh and with its symmetry kept. That hardly changed the gap.", "At each structure's end our DFT code searched for a lower electronic state, with the net spin free. The atoms were held in that search, so it can miss a state that is lower only once they have moved. For the states that count it found none more than 0.03 eV lower.", "At a charge of −1 the defect was also relaxed from the structure and spin that it has in DD-RSH-CAM, which gave no clearly lower state that it holds tightly.", "With r²SCAN, VASP also relaxed the states that are stable or nearly so in a larger supercell, of 128 atoms whose images lie 16.0 Å apart, and corrected them likewise. That changed their energies by +0.03 eV at +1, +0.20 eV at 0, +0.37 eV at −1 and +0.24 eV at −2. In that cell they and the perfect crystal were last relaxed with four k-points in place of one, which by itself changed their energies by up to 0.29 eV. HSE06 wasn't run in that cell, and its energies at those charges are given the same changes. A still larger cell might move a level by up to as much again, either way. Any other charge takes the change of the nearest one that was repeated.", "As the Fermi level rises through the gap, the defect's charge goes from +1 to 0, then −1. (+1/0) lies 0.67 eV above the valence-band top and 0.81 eV below the conduction-band bottom. (0/−1) lies 1.32 eV above the valence-band top and 0.16 eV below the conduction-band bottom.", "Counting from the valence-band top, the study from r²SCAN's energies, in the same gap, has (+1/0) at 0.73 eV; (0/−1) at 1.30 eV.", "At a charge of 0, with one unpaired electron and 59% of the atoms' spin on one Ru, it has 4 As at 2.37 to 2.42 Å, where Al had 4 As at 2.45 Å. At a charge of +1, it has 4 As at 2.37 Å, where Al had 4 As at 2.45 Å.", "The defect's own relaxation in HSE06 gained 0.00 eV at +1, 0.00 eV at 0, 0.01 eV at −1, 0.01 eV at −2 and 0.01 eV at −3.", "At a charge of +1 the defect can capture an electron from the conduction-band bottom, which frees 0.81 eV. The atoms then move, by 2.4 amu^½ Å in mass-weighted distance, and give 0.16 eV to phonons. By the forces that set off that motion, the phonons' mean energy is 23 meV. Any error in HSE06's gap passes into these energies. This isn't the light of a transition within Ru's own d or f shells, which wasn't calculated. This hybrid's light, as it's calculated here, wasn't checked against measurement. In r²SCAN a larger supercell with four k-points makes the relaxation energy 53% lower. With those four the defect's level is a partly filled band, which can hide a real Jahn–Teller distortion, so that cell's value may itself be too low. Neither cell's value is known to be right. This capture's own is the first cell's, so it and the distance, Huang–Rhys factor, barrier and emission that go with it can't be trusted. The zero-phonon line doesn't depend on it.", "Where Ru has a partly filled d or f shell, its levels are less sure, since its starting structures and spins come from semilocal functionals, and a hybrid too can misplace such a shell."], "on DD-RSH-CAM": ["Our DFT code then relaxed the perfect cell and seven of the defect's structures in DD-RSH-CAM, on the same lattice. The perfect cell's atoms moved by up to 0.01 Å, which gained 0.00 eV, and the defect's structures were given the same moves beforehand. The valence-band top and the gap of 1.71 eV are DD-RSH-CAM's by our DFT code for the crystal's own cell, whose atoms were relaxed likewise, but on a k-mesh and with its symmetry kept. That hardly changed the gap. DD-RSH-CAM's share of exact exchange falls from 100% at short range to 9% at long range, which is the inverse of the crystal's electronic permittivity, and is half way between at 0.4 Å.", "At each structure's end our DFT code searched for a lower electronic state, with the net spin free. The atoms were held in that search, so it can miss a state that is lower only once they have moved. At a charge of −2 the state that counts is that search's, with three unpaired electrons, and lies 0.30 eV below the state with one unpaired electron from which the search began, which is part of its gain on relaxing.", "With r²SCAN, VASP also relaxed the states that are stable or nearly so in a larger supercell, of 128 atoms whose images lie 16.0 Å apart, and corrected them likewise. That changed their energies by +0.03 eV at +1, +0.20 eV at 0, +0.37 eV at −1 and +0.24 eV at −2. In that cell they and the perfect crystal were last relaxed with four k-points in place of one, which by itself changed their energies by up to 0.29 eV. DD-RSH-CAM wasn't run in that cell, and its energies at those charges are given the same changes. A still larger cell might move a level by up to as much again, either way. Any other charge takes the change of the nearest one that was repeated.", "As the Fermi level rises through the gap, the defect's charge goes from +1 to 0, then −1, then −2. (+1/0) lies 0.67 eV above the valence-band top and 1.04 eV below the conduction-band bottom. (0/−1) lies 1.34 eV above the valence-band top and 0.37 eV below the conduction-band bottom. (−1/−2) lies 1.40 eV above the valence-band top and 0.31 eV below the conduction-band bottom.", "Counting from the valence-band top, the study from r²SCAN's energies, in HSE06's gap of 1.5 eV, has (+1/0) at 0.73 eV; (0/−1) at 1.30 eV. That puts (+1/0) 0.76 eV and (0/−1) 0.18 eV below HSE06's conduction-band bottom.", "At a charge of 0, with one unpaired electron and 67% of the atoms' spin on one Ru, it has 4 As at 2.37 to 2.42 Å, where Al had 4 As at 2.44 Å. At a charge of −2, with three unpaired electrons and 68% of the atoms' spin on one Ru, it has 4 As at 2.43 Å, where Al had 4 As at 2.44 Å.", "The defect's own relaxation in DD-RSH-CAM gained 0.01 eV at +1, 0.01 eV at 0, 0.02 eV at −1, 0.32 eV at −2 and 0.02 eV at −3.", "At a charge of +1 the defect can capture an electron from the conduction-band bottom, which frees 1.04 eV. The atoms then move, by 2.5 amu^½ Å in mass-weighted distance, and give 0.18 eV to phonons. By the forces that set off that motion, the phonons' mean energy is 23 meV. Any error in DD-RSH-CAM's gap passes into these energies. This isn't the light of a transition within Ru's own d or f shells, which wasn't calculated. This hybrid's light, as it's calculated here, wasn't checked against measurement. In r²SCAN a larger supercell with four k-points makes the relaxation energy 53% lower. With those four the defect's level is a partly filled band, which can hide a real Jahn–Teller distortion, so that cell's value may itself be too low. Neither cell's value is known to be right. This capture's own is the first cell's, so it and the distance, Huang–Rhys factor, barrier and emission that go with it can't be trusted. The zero-phonon line doesn't depend on it.", "Where Ru has a partly filled d or f shell, its levels are less sure, since its starting structures and spins come from semilocal functionals, and a hybrid too can misplace such a shell.", "The charge −1 is stable by only 0.03 eV, which is within this method's error, so it may not be stable at all."]}, "run_times": ["HSE06 single point, with a search for lower states, in our DFT code, 2 runs (64 atoms): 328 to 1,700 s each on 8 vCPUs (AMD EPYC, Intel Xeon).", "HSE06 relaxation, with a search for lower states, in our DFT code, 10 runs (64 atoms): 191 to 4,483 s each on 8 vCPUs (AMD EPYC, Intel Xeon).", "HSE06 band edges of the host in our DFT code, 2 runs (16 atoms): 33 s each on 16 vCPUs (AMD EPYC).", "HSE06 relaxation of the host's own cell in our DFT code (16 atoms): 37 s on 16 vCPUs (Intel Xeon).", "DD-RSH-CAM single point, with a search for lower states, in our DFT code, 2 runs (64 atoms): 414 to 1,251 s each on 8 vCPUs (AMD EPYC, Intel Xeon).", "DD-RSH-CAM relaxation, with a search for lower states, in our DFT code, 9 runs (64 atoms): 244 to 2,514 s each on 8 vCPUs (AMD EPYC, Intel Xeon).", "DD-RSH-CAM band edges of the host in our DFT code, 2 runs (16 atoms): 34 to 36 s each on 16 vCPUs (AMD EPYC).", "DD-RSH-CAM relaxation of the host's own cell in our DFT code (16 atoms): 61 s on 8 vCPUs (AMD EPYC).", "HSE06 single point of a reference in our DFT code, 2 runs (1 to 2 atoms): 7 to 35 s each on 8 vCPUs (AMD EPYC).", "r²SCAN single point, with a search for lower states, in our DFT code, 4 runs (64 atoms): 46 to 227 s each on 8 vCPUs (AMD EPYC, Intel Xeon).", "r²SCAN single point of a reference in our DFT code, 2 runs (1 to 2 atoms): 3 to 6 s each on 8 vCPUs (AMD EPYC).", "G₀W₀ of the host in our DFT code (16 atoms): 34 s on 16 vCPUs (Intel Xeon).", "G₀W₀ of a doped supercell in our DFT code, 2 runs (64 atoms): 174 to 237 s each on 16 vCPUs (Intel Xeon)."]}